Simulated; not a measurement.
{"formula": "HfPdZn", "space_group": "P4/mmm", "property": "Bader charges", "method": {"name": "r²SCAN, with Bader's analysis of the density", "program": "our DFT code", "known_error": "In our tests on over 100 crystals, our DFT code's and VASP's mean charges of an element differed by 0.01 e in the median, and by about 0.3 e at most, in perchlorates, where our DFT code's match a calculation with all the electrons."}, "notes": ["Sites are numbered by element in the order of the structure's list, and are given only where an element's atoms differ by 0.05 e or more.", "A Bader charge is not an oxidation state: in a salt it's usually smaller, and in an alloy it also counts how the atoms share the space.", "Our own script averages the atoms' charges, and gives any maximum of the density on a bond between two like atoms of a non-metal or metalloid to those atoms.", "Electrons between the atoms, as in an electride, count as an atom's unless the density has a maximum there.", "The values leave out spin–orbit coupling."], "caution": "The crystal's structure or ground state is in some doubt; see the notes after the results.", "values": {"mean_charges_e": {"Hf": 1.43, "Pd": -1.12, "Zn": -0.31}, "charges_of_unlike_sites_e": {"Hf1": 1.14, "Hf2": 1.72}, "mean_basin_volumes_Å3": {"Hf": 14.7, "Pd": 19.7, "Zn": 15.2}}, "structure": {"cell": {"a": 3.335, "c": 8.919}, "sites": [["Hf", "1a", 0, 0, 0], ["Hf", "1d", 0.5, 0.5, 0.5], ["Pd", "2g", 0, 0, 0.3267], ["Zn", "2h", 0.5, 0.5, 0.1776]], "relaxed_in": "r²SCAN", "starting_structure": "a calculated one from the Open Quantum Materials Database"}, "ground_state": {"method": "r²SCAN", "program": "our DFT code", "energy_above_hull_meV_per_atom": 37, "magnetic_order": "none"}, "notes_on_the_results": {"notes": ["The remaining notes are on the crystal's structure and ground state.", "The crystal lies 37 meV per atom above another structure of this formula, one from OQMD in space group Cmcm."]}, "run_times": {"this_property": ["Our DFT code, r²SCAN single point with Bader charges (6 atoms, 864 k-points): 13 s on 4 vCPUs (AMD EPYC)."]}}